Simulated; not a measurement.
{"formula": "Sr2VH6", "space_group": "Fm-3m", "property": "relaxed structure and formation energy", "method": {"name": "r²SCAN", "program": "dft", "known_error": "On compounds other than oxides and halides in our tests, it missed measured formation enthalpies by 0.06 eV per atom and volumes by 1.6% on average. Its competing phases and elements may have used any of our builds. Put on one zero, their energies agreed within 0.13 meV per atom in nine of ten, but about one magnetic run in fifty ended in another state."}, "notes": ["A learned potential took the relaxation's first steps, and DFT finished it. No distortion of lower symmetry was looked for, except any that an order of spins or orbitals brings, so the crystal may be unstable against one.", "The hull is built from a list of measured and predicted phases of these elements, in the same method. Most of those were relaxed by a learned potential and then loosely by DFT, which in a few left the potential's cell as it was.", "In our tests the cohesive energies of 22 transition metals missed by 0.4 eV per atom on average, and a compound carries its elements' errors in proportion.", "The formation energy leaves out zero-point energy, which matters with so much hydrogen.", "The formation energy is relative to fcc Sr (ferromagnetic in r²SCAN, unlike the real metal; the moments lower that metal by about 8 meV per Sr atom), bcc V and H₂ molecules.", "Our list of phases has no other structure of this formula, so none was compared.", "Its gap is called direct or indirect in the zone of the magnetic cell, which is twice as large as the crystal's primitive cell and folds its bands.", "r²SCAN can choose the wrong magnetic order, or give one to a crystal that really has none."], "caution": "Some of these results are doubtful; see the notes after them.", "structure": {"cell": {"a": 7.684}, "sites": [["Sr", "8c", 0.25, 0.25, 0.25], ["V", "4a", 0, 0, 0], ["H", "24e", 0.2366, 0, 0]], "relaxed_in": "r²SCAN", "before_relaxation": {"source": "a calculated one from the Alexandria database", "space_group": "Fm-3m", "cell": {"a": 7.664}, "sites": [["Sr", "8c", 0.25, 0.25, 0.25], ["V", "4a", 0, 0, 0], ["H", "24e", 0.2371, 0, 0]]}}, "values": {"formation_energy_eV_per_atom": -0.573, "energy_above_hull_meV_per_atom": 0, "cohesive_energy_eV_per_atom": 3.05, "band_gap_eV": 1.99, "gap_is_direct": false, "least_direct_gap_eV": 2.01, "density_g_per_cm3": 3.4, "volume_Å3_per_atom": 12.6, "magnetic_order": "antiferromagnetic", "kind_of_order_is_decided_in_this_method": true, "net_moment_μB_per_formula_unit": 0.0, "dimensions_of_bonding": 3, "is_polar": false, "nearest_neighbours_Å": {"V–H": 1.82, "Sr–H": 2.72}, "neighbours": {"Sr": "12 H at 2.72 Å [SrH₁₂ cuboctahedron]", "V": "6 H at 1.82 Å [VH₆ octahedron]", "H": "1 V at 1.82 Å and 4 Sr at 2.72 Å"}, "shortest_distances_of_other_pairs_Å": {"Sr–V": 3.33, "Sr–Sr": 3.84}, "lowest_mixture_of_other_formulas": [{"formula": "SrH2", "space_group": "Pnma", "share_of_atoms": 0.667, "formation_energy_eV_per_atom": -0.661, "structure_is_from": "the Materials Project"}, {"formula": "VH2", "space_group": "I4/mmm", "share_of_atoms": 0.333, "formation_energy_eV_per_atom": -0.282, "structure_is_from": "the Materials Project"}], "energy_above_that_mixture_meV_per_atom": -38}, "notes_on_the_results": {"notes": ["Through its 12 H, Sr shares faces with 6 Sr and 4 V, and corners with 12 Sr. Through its 6 H, V shares faces with 8 Sr.", "The relaxed crystal is itself among the listed phases, one from Alexandria.", "Without a U, the gap in r²SCAN of a compound with moments on an open d shell can be several times too narrow."]}, "run_times": {"relaxation_and_ground_state": ["The learned potential PET-OMat, first guess at the structure, which DFT may not use (9 atoms): 11 s on 4 vCPUs (AMD EPYC).", "r²SCAN single point, 10 runs: from 5 s (9 atoms, 5×5×5 k-mesh, spin-polarised) to 13 s (18 atoms, 54 k-points, spin-polarised, light settings) on 4 vCPUs (Intel Xeon), summing to 71 s.", "r²SCAN single point (18 atoms, 216 k-points, spin-polarised): 11 s on 16 vCPUs (Intel Xeon).", "r²SCAN relaxation (9 atoms, 5×5×5 k-mesh, spin-polarised, 5 steps): 6 s on 4 vCPUs (Intel Xeon 6975P-C).", "r²SCAN single point with band energies (18 atoms, 216 k-points, bands at 40 k-points, spin-polarised): 11 s on 16 vCPUs (AMD EPYC).", "r²SCAN single point with band energies (18 atoms, 216 k-points, bands at 12 k-points, spin-polarised): 13 s on 4 vCPUs (AMD EPYC 9R45).", "Together these used 13 vCPU-minutes."]}}